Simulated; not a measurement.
{"material": "amorphous Al₅₄Hf₄₁Ta₅ oxide", "nominal_atomic_percent": {"Al": 19.6, "Hf": 14.88, "O": 63.7, "Ta": 1.81}, "how_its_cells_were_made": "The learned potential PET-MAD-S 1.6 cooled 6 melts of about 101 atoms (starting temperature 4100 to 4300 K) at 91 to 95 K/ps, with its pressure corrected to DFT's, to 45% of their starting temperature, and then to 300 K in a few ps. VASP, in r²SCAN+rVV10 without spin, then relaxed each glass's atoms and volume at 0 K. Springs kept the hot anions from pairing. So fast a quench leaves more disorder than a real glass has, and the composition may really crystallise or unmix.", "cell": "Number 5 of 6. One cell's values scatter about the glass's.", "atoms_in_the_cell": {"Al": 19, "Hf": 15, "O": 61, "Ta": 1}, "structure": {"method": "A learned potential's quench, last relaxed in r²SCAN+rVV10 by our DFT code.", "cubic_cell_side_angstrom": 10.287, "positions_angstrom": {"Al": [[6.91, 7.73, 1.87], [4.16, 0.71, 7.43], [3.27, 2.69, 5.29], [4.63, 9.84, 0.65], [4.94, 2.0, 2.09], [1.51, 2.14, 8.75], [6.13, 2.33, 6.38], [0.56, 7.1, 7.92], [4.84, 2.26, 9.34], [1.55, 9.53, 7.0], [2.69, 3.77, 2.68], [6.72, 4.73, 7.13], [9.66, 7.09, 0.39], [9.47, 9.1, 4.96], [3.62, 0.04, 4.77], [3.15, 4.71, 10.09], [1.96, 0.88, 1.45], [9.57, 9.42, 2.12], [8.24, 8.74, 7.62]], "Hf": [[1.32, 7.06, 3.29], [5.96, 4.54, 3.83], [6.69, 0.61, 4.04], [10.22, 9.98, 9.42], [0.6, 4.9, 5.87], [9.03, 1.74, 6.94], [2.43, 7.9, 0.06], [9.55, 4.61, 2.7], [3.52, 5.51, 6.08], [8.45, 2.0, 1.29], [0.34, 1.81, 4.11], [5.36, 7.12, 8.94], [10.13, 4.49, 9.45], [6.65, 4.71, 0.45], [4.42, 7.96, 3.25]], "O": [[6.06, 6.74, 0.64], [6.41, 2.81, 4.56], [6.75, 1.53, 2.25], [4.37, 8.81, 9.55], [1.58, 8.69, 8.6], [9.86, 0.48, 5.43], [3.85, 3.83, 4.08], [4.81, 6.88, 6.91], [4.71, 6.32, 4.51], [0.87, 0.74, 7.69], [3.27, 1.7, 8.56], [8.99, 2.61, 3.19], [1.11, 3.64, 3.46], [2.89, 8.82, 4.11], [9.98, 2.71, 8.52], [9.91, 5.75, 4.36], [6.58, 8.23, 7.68], [4.49, 1.52, 5.86], [6.58, 7.33, 3.55], [2.94, 9.75, 1.12], [7.54, 4.91, 2.48], [9.88, 5.51, 7.53], [9.33, 7.99, 8.81], [4.72, 3.92, 9.81], [6.53, 5.47, 8.69], [5.4, 9.15, 4.9], [8.66, 0.07, 8.13], [2.69, 4.89, 1.43], [0.06, 8.52, 3.56], [2.37, 3.76, 6.32], [9.9, 3.49, 0.96], [7.56, 3.22, 7.11], [0.51, 8.64, 0.73], [3.05, 2.19, 1.95], [7.29, 0.96, 5.93], [3.54, 6.35, 9.49], [5.0, 1.22, 0.45], [5.68, 1.45, 8.01], [8.09, 8.37, 5.84], [7.04, 5.73, 5.69], [5.38, 3.79, 2.03], [7.39, 2.97, 10.23], [0.55, 0.59, 2.48], [8.52, 8.04, 1.42], [0.32, 8.41, 6.39], [8.32, 9.88, 3.47], [8.64, 5.61, 0.05], [1.94, 6.27, 7.06], [3.22, 9.8, 6.57], [1.17, 1.13, 10.19], [5.14, 4.07, 6.53], [4.67, 0.75, 3.41], [5.6, 8.98, 1.85], [8.96, 0.2, 0.67], [10.07, 3.04, 5.74], [1.83, 3.84, 9.28], [2.95, 7.32, 2.0], [0.21, 6.22, 1.86], [2.14, 5.87, 4.61], [0.84, 6.44, 9.67], [2.29, 1.34, 4.69]], "Ta": [[6.29, 7.51, 5.66]]}}, "density": {"method": "The volume that VASP's r²SCAN+rVV10 gave after the learned potential's quench.", "known_error": "It was 4% from the measured density (root mean square) in 45 oxide glasses and dense films.", "g_per_cm3": 6.63}, "thermal_conductivity": {"method": "Calculated by the harmonic theory of Allen and Feldman, in r²SCAN+rVV10 without spin, by our plane-wave PAW DFT code. That relaxed the cell's atoms again at its volume, to 0.003 eV/Å, and found its force constants by perturbation theory, at 500 eV and Γ. They were interpolated to 4×4×4 wavevectors, with the long-ranged forces of the Born charges. A mode's diffusivity sums its couplings to the others by the heat flux, and we gave that sum's delta function a Gaussian's standard deviation of 1.4 meV, which is four spacings of the lower half of the modes. The modes have Bose–Einstein statistics, and the structure is frozen at every temperature. Anharmonicity, the long free paths of sound waves, any electrons' heat and a film's interfaces are left out.", "known_error": "It usually reads low, and it failed its check on films. For about 55 bulk oxide glasses at room temperature, it gave a median 0.8 of the measured value, and 0.65 to 1.1 for eight in ten. About a quarter of those were measured as diffusivities, which we multiplied by our own heat capacities. For 19 oxide and nitride films the median was 0.8 too, but that range was 0.5 to 1.6, and it predicted the changes between one laboratory's films no better than assuming none. In–Zn and In–Ga–Zn oxides read 0.45 to 0.75, and no oxide of Hf or Zr could be checked. Other temperatures are nearly unchecked, and the cold values can be much lower still, as Si₃N₄'s was at 100 K.", "at_300_k_w_per_m_k": 0.899, "along_x_y_and_z_at_300_k_w_per_m_k": [0.877, 0.91, 0.909], "by_temperature_w_per_m_k": {"100 K": 0.363, "150 K": 0.548, "200 K": 0.699, "250 K": 0.813, "300 K": 0.899, "400 K": 1.01, "500 K": 1.07, "600 K": 1.11}}, "dielectric_response": {"method": "Perturbation theory in r²SCAN+rVV10 by our DFT code, on a shifted 2×2×2 mesh, with the ions' part from the harmonic modes at Γ. One soft mode can dominate that part in a cell.", "known_error": "These weren't themselves checked against measurements. In 356 oxide cells both constants were a median 2% above those of a method in VASP, whose static constant erred by about 25% against measured oxides. That one was 1.6 to 1.8 times too high for five of nine films with much La or Zr, and only 0.4 to 0.6 of the four highest measured constants, those of Nb₂O₅, SrTa₂O₆, LaLuO₃ and a bismuth borate.", "electronic_dielectric_constant": 3.64, "static_dielectric_constant": 13.7, "mean_born_charges_e": {"Al": 2.94, "Hf": 4.74, "O": -2.17, "Ta": 5.52}}, "run_times": ["r²SCAN+rVV10 relaxation, perturbation theory with a field and Allen–Feldman sums in our DFT code (96 atoms): 331 s on 16 vCPUs (AMD EPYC)."]}